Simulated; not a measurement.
{"property": "XPS core-level shifts at a defect", "host": "monoclinic HfO₂", "formula": "HfO2", "space_group": "P2_1/c", "defect": "an interstitial N", "symbol": "N_i(+3)", "charge": 3, "series": ["Core-level shifts of the host's atoms around an interstitial guest in monoclinic HfO₂"], "method": "Every value is calculated by DFT, and not measured, in the plane-wave PAW program VASP 6.6.1. The cell has 144 sites, on a lattice from r²SCAN in our DFT code, with one mean-value k-point, a cutoff of 410 eV and the PAW files Hf_sv_GW, N and O. The start is the lowest state of this charge in an earlier search of many sites, shapes and spins, in r²SCAN and HSE06. Its relaxation is in the meta-GGA r²SCAN, as a closed shell. That state's bonds, charges and core levels are used to choose at most three atoms, within 5.5 Å of the defect. On that structure, r²SCAN, the screened hybrid HSE06 and the GGA PBEsol give each one's binding energy as the difference of two total energies (ΔSCF), without and with a whole core hole. Its electron leaves the cell, the valence electrons relax, and the atoms and the other core electrons are held. The hole has no spin, and there is no spin–orbit coupling. Such an energy holds a constant of the PAW file, so only its shift is given, from a reference in the same supercell. Our own code aligns each cell with the perfect one by its far atoms' core levels, and takes out the potential of a charged defect's images, as Kumagai and Oba's point charges (Phys. Rev. B 89, 195205) in the crystal's calculated static permittivity. Bader charges are from critic2, with the smooth valence density summed in the whole density's basins, so they can differ from all-electron ones. The warm-ups start from neutral atoms' density, which in a charged cell draws a harmless warning from VASP's mixer (BRMIX).", "definitions": "A positive shift is to a higher binding energy. It's that between two peaks of one sample, with one Fermi level, in the limit of few defects. A defect that moves the Fermi level also moves all the peaks together, which isn't counted. A charged defect's own potential is counted, with no screening by free carriers or by a nearby defect of the other sign. The initial-state part is from the Kohn–Sham core level in the ground state, and the screening part is the rest, which is negative where the electrons screen the hole better than at the reference. The final state is the one that an SCF with a closed shell reached, and there are no satellites, widths or intensities. Few atoms lie beside a dilute defect, so a shift doesn't show that its peak could be seen. A small v is a vacancy.", "lab_check": "This method missed its lab check, whose mark was a mean miss of 25%. On 36 shifts of a host's atom with one or two known bonds changed, r²SCAN's mean miss was 0.63 eV, or 56% of the measured shifts' mean size (59% in HSE06 and 52% in PBEsol). Of the 34 that were measured at 0.3 eV or more, it gave 33 the right sign and 1 almost no shift, but it gave the smaller shift of Si–H in silicon the wrong sign. All are lines of O, C, Si, Ge or As, so no metal's line was checked, and none was measured at a lone defect in a bulk crystal. They are of the same bond at a surface, at an interface or in a film, where its strain, screening and charge differ. Our shift was too large in 13 of the 14 where our defect was charged (mostly O–H), and too small in 15 of the 22 where it was neutral. On 6 shifts between two forms of a guest, mostly in heavily doped or implanted samples, r²SCAN's mean miss was 2.55 eV (89%), with every sign right. Most of that miss is from two shifts in SiO₂ between forms of opposite charge, which it made about 2.5 times too large.", "known_error": "In our tests in r²SCAN, a cell about twice as large moved 35 shifts at 16 charged defects by a mean 0.02 eV (1.5% of their mean size) and at most 0.08, and 12 shifts at 6 neutral ones by a mean 0.04 eV (6%) and at most 0.15, at a deep defect in silicon. A cutoff of 600 eV with harder PAW files for the light elements moved 20 shifts by a mean 0.01 eV (0.7%). Like atoms' core levels in the perfect cells differ by up to 0.04 eV, and mostly by under 0.01, so a shift of under 0.1 eV means little. Searching 61 defects again, with three times the random moves, found a lower state at 7 of their 183 stable charges (4%).", "notes": ["In our tests on a few gas molecules, this PAW file for Hf, with its frozen core, made Hf 4f shifts from the HfO₂ molecule's line about 0.3 eV (19%) larger than all-electron ΔSCF's in PySCF."], "lines": [{"line": "N 1s", "atom": "N1", "which": "the defect's own N", "neighbours_in_r²SCAN": "2 O at 1.28 to 1.29 Å and 3 Hf at 2.45 to 2.95 Å", "Bader_charge_in_r²SCAN_e": 0.54, "against": "the line of N_O(-1) in the same crystal", "no_value": {"r²SCAN": "With the core hole, the far atoms feel about half of the usual charge or less, by a rough test of ours. So unless a filled defect level is only polarised, the valence band may have given the defect much of an electron, leaving a hole spread over the cell, whose energy this cell can't give."}}, {"line": "O 1s", "atom": "O2", "which": "the O whose bonds the defect changes most, or one of several such, which is on or near a site of its own, 1.3 Å from the nearest part of the defect", "neighbours_in_r²SCAN": "1 N at 1.28 Å and 3 Hf at 2.29 to 2.61 Å", "Bader_charge_in_r²SCAN_e": -0.73, "against": "the line of O on the same kind of site in the perfect crystal", "no_value": {"r²SCAN": "With the core hole, the far atoms feel about half of the usual charge or less, by a rough test of ours. So unless a filled defect level is only polarised, the valence band may have given the defect much of an electron, leaving a hole spread over the cell, whose energy this cell can't give."}}, {"line": "Hf 4f", "atom": "Hf8", "which": "the Hf whose bonds the defect changes most, or one of several such, which is on or near a site of its own, 2.7 Å from the nearest part of the defect", "neighbours_in_r²SCAN": "7 O at 1.99 to 2.30 Å and 1 N at 2.67 Å", "Bader_charge_in_r²SCAN_e": 2.59, "against": "the line of Hf in the perfect crystal", "shift_eV": {"r²SCAN": 1.01, "HSE06": 1.09, "PBEsol": 0.95}, "agreement_between_methods": "The three methods agree on the sign. They span 0.14 eV, or 14% of their mean size.", "parts_in_r²SCAN_eV": {"initial_state": 1.03, "screening": -0.02}, "alignment_and_images_included_in_r²SCAN_eV": 0.61, "reference_sites_in_r²SCAN": [{"neighbours": "7 O at 2.04 to 2.25 Å", "Bader_charge_e": 2.65}]}], "structure_in_r²SCAN": {"shape": "One N lies between the sites, with 2 O at 1.28 to 1.29 Å and 3 Hf at 2.45 to 2.95 Å.", "largest_force_eV_per_Å": 0.04, "triplet_above_the_closed_shell_at_this_structure_and_k_point_eV": 1.42, "nearest_and_most_shifted_atoms": {"columns": "atom, x, y and z (Å from the defect's middle), Bader charge (e), and initial-state shift (eV; Hf 4f, N 1s and O 1s) from its own site in the perfect crystal, or for one of the defect's own atoms from its reference", "rows": ["N1 0.000 0.000 0.000 +0.54 +9.71", "O2 0.310 -0.882 -0.868 -0.73 +5.26", "O3 0.656 1.091 -0.228 -0.75 +4.95", "O4 -2.004 1.136 0.632 -1.32 +0.60", "Hf5 -1.294 -0.394 2.044 +2.67 +0.58", "O6 0.423 0.725 2.338 -1.27 +0.63", "O7 -0.191 -2.030 1.419 -1.27 +0.50", "Hf8 2.415 0.011 -1.148 +2.59 +1.03", "O9 -1.470 1.156 -1.974 -1.36 +0.73", "O10 -2.438 -1.431 0.404 -1.34 +0.56", "Hf11 -0.980 -2.738 -0.481 +2.64 +0.76", "Hf12 -1.046 2.723 -0.587 +2.62 +0.77", "O13 2.699 -1.423 0.366 -1.35 +0.70", "O14 1.299 0.680 -2.772 -1.30 +1.01", "O15 -1.793 -1.525 -2.168 -1.34 +0.85", "Hf16 1.628 2.265 1.705 +2.65 +0.85", "O17 3.074 1.124 0.556 -1.35 +0.99", "Hf18 -0.470 -0.327 -3.298 +2.64 +0.87", "O19 3.144 -1.509 -2.256 -1.32 +0.95", "O20 3.734 1.200 -2.048 -1.31 +0.98"]}, "references": {"N_O(-1)": "One N lies on a 4-fold site of O, with 4 Hf at 2.10 to 2.17 Å and 4 O at 2.57 to 2.70 Å. The site of O that holds N is of kind 1 of 2, which has 4 Hf at 2.14 to 2.25 Å in the perfect crystal."}, "primitive_cell_Å": ["5.1136 0.0000 -0.0068", "0.0000 5.1816 0.0000", "-0.8647 0.0000 5.2237"], "supercell_matrix": [[-1, 2, -1], [1, 2, 1], [2, -1, -1]], "nearest_image_Å": 12.4}, "run_times": ["r²SCAN relaxation in VASP, with core levels and a triplet's single point, 2 runs (144 to 145 atoms): 472 to 1,997 s each on 16 vCPUs (AMD EPYC).", "r²SCAN relaxation of the perfect cell in VASP, with core levels and Bader charges (144 atoms): 341 s on 16 vCPUs (AMD EPYC).", "r²SCAN single point in VASP, and its Bader charges in critic2, 3 runs (144 to 145 atoms): 270 to 276 s each on 16 vCPUs (AMD EPYC, Intel Xeon).", "r²SCAN single points without a core hole and with each, in VASP, from a semilocal warm-up, 4 runs (144 to 145 atoms): 404 to 1,238 s each on 16 vCPUs (AMD EPYC, Intel Xeon).", "HSE06 single point without a core hole, in VASP, from a semilocal warm-up, 2 runs (144 to 145 atoms): 1,096 to 1,743 s each on 16 vCPUs (AMD EPYC, Intel Xeon).", "HSE06 single point with a core hole, in VASP, from a semilocal warm-up, 2 runs (144 to 145 atoms): 1,394 to 1,667 s each on 16 vCPUs (AMD EPYC).", "PBEsol single points without a core hole and with each, in VASP, from a semilocal warm-up, 2 runs (144 to 145 atoms): 370 to 1,751 s each on 16 vCPUs (AMD EPYC).", "PBEsol single point without a core hole, in VASP, from a semilocal warm-up (144 atoms): 222 s on 16 vCPUs (AMD EPYC)."]}